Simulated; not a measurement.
{"formula": "TlCuMnCl6", "space_group": "C2", "property": "refractive index and optical absorption", "method": {"name": "r²SCAN+U+rVV10 by independent particles, moved to HSE06's gap, without excitons, local fields, phonons or spin–orbit coupling", "program": "dft", "known_error": "We have no test on magnets, and in our tests on 54 other crystals with direct gaps over 1.2 eV, it missed the refractive index measured below the gap by 3% on average."}, "notes": ["HSE06 can hold up moments and open a false gap in a compound that is really a metal, as many with one d electron or a mixed valence are.", "The onsets share the error of HSE06's gap. In our tests on 44 magnetic insulators of 3d metals, HSE06 missed the measured gap, mostly an edge of absorption, by 0.7 eV on average, and was usually too wide.", "Coordinates of k are in the reciprocal axes of the conventional cell.", "The remaining notes are on the crystal's structure and ground state.", "r²SCAN binds monovalent Cu in halides too weakly against divalent Cu and the metal, by 0.3 to 0.5 eV for each Cu atom in our tests against measurement. So it makes the real CuCl, CuBr and CuI unstable, and halides with less Cu too stable.", "r²SCAN+U+rVV10 can choose the wrong magnetic order, or give one to a crystal that really has none."], "caution": "Some of these results are doubtful; see the notes after them.", "values": {"refractive_index_at_long_wavelengths": 2.24, "electronic_permittivity": 5.03, "refractive_index_at_589_nm": 1.94, "refractive_index_at_589_nm_by_polarisation": {"at 21° from c": 1.68, "at 16° from a": 1.9, "along b": 2.23}, "birefringence_at_long_wavelengths": 0.394, "birefringence_at_589_nm": 0.553, "abbe_number": null, "onset_of_direct_absorption_at_1_per_μm_eV": 1.36, "onset_above_band_gap_eV": 0.12, "onset_of_direct_absorption_at_10_per_μm_eV": 1.48, "direct_absorption_at_589_nm_per_μm": 14, "efficiency_of_an_ideal_solar_cell_0.5_μm_thick_by_direct_absorption_percent": 29.7}, "structure": {"cell": {"a": 6.702, "b": 10.333, "c": 6.837, "beta": 95.01}, "sites": [["Tl", "2a", 0, 0, 0], ["Cu", "2b", 0, 0.6828, 0.5], ["Mn", "2b", 0, 0.3435, 0.5], ["Cl", "4c", 0.1162, 0.5148, 0.7046], ["Cl", "4c", 0.159, 0.198, 0.7118], ["Cl", "4c", 0.1759, 0.8292, 0.6906]], "relaxed_in": "r²SCAN+U+rVV10 (U = 1.7 eV on Mn)", "starting_structure": "a calculated one from the Alexandria database"}, "ground_state": {"method": "r²SCAN+U+rVV10", "program": "dft", "energy_above_hull_meV_per_atom": 80, "magnetic_order": "ferromagnetic"}, "notes_on_the_results": {"notes": ["Every transition is moved up by 0.86 eV, which makes the least direct gap 1.36 eV, as in HSE06. The band gap in HSE06 is 1.24 eV, and without phonons nothing is absorbed between the two.", "The transition across r²SCAN+U+rVV10's least direct gap, at the zone-boundary point k = (0, 1, 0), is weak: its Kane energy 2|p|²/m is 0.17 eV, as a mean over polarisations. No transition at that point up to 3.0 eV higher has a mean Kane energy of 1 eV.", "The polarisations' onsets lie close together: their spread, from where one reaches 1 per μm to where all do, is 0.07 eV.", "Up to 8 eV, the mean ε₂, smoothed by 0.1 eV, has 5 peaks, of which the lowest in energy and the most prominent are 4.5 at 1.6 eV, 2.5 at 3.9 eV, 2.4 at 5.1 eV and 3.3 at 6.9 eV.", "Light of 589 nm lies above the direct gap, so the index there is the real part of a complex one, which we haven't tested and which can change fast with the wavelength. The mean index doesn't rise from 656 nm to 486, where it is 2.33 and 2.06, so it has no Abbe number.", "Sunlight (AM1.5G) offers 38.0 mA/cm² above the band gap of 1.24 eV, of which a film 500 nm thick on a mirror, with no reflection at its front, absorbs 34.2 by direct transitions. With only the radiative loss of a perfect absorber with that gap, a film's efficiency would be 29.7%. That is as uncertain as the absorption near the edge.", "The shift exceeds the gap that it corrects, so the strength of the absorption near the edge is uncertain. Where that absorption is strong, the index is uncertain too, even at long wavelengths. In a magnet one shift for all transitions is crude, and those within an ion's own shell, which colour many such crystals, are missing. If p, d or f levels of Tl form a band edge, spin–orbit coupling mixes them, which can brighten a weak or forbidden transition, though not one that parity forbids.", "The remaining notes are on the crystal's structure and ground state.", "The crystal has moments on Cu, which has no U, and in our tests on such compounds the gap in r²SCAN+U+rVV10 was typically a third of HSE06's."]}, "run_times": {"this_property": ["HSE06 single point with band energies (9 atoms, 32 k-points, bands at 6 k-points, spin-polarised): 38 s on 16 vCPUs (AMD EPYC).", "r²SCAN+U+rVV10 single point with independent-particle optics (9 atoms, 192 k-points, 96-point k-mesh for the optics, 95 bands, k·p interpolation between the k-points, spin-polarised): 70 s on 16 vCPUs (Intel Xeon).", "r²SCAN+U+rVV10 single point with independent-particle optics (9 atoms, 192 k-points, 1 k-point for the optics, 17 empty bands, spin-polarised): 73 s on 16 vCPUs (Intel Xeon).", "Together these used 48 vCPU-minutes."]}}